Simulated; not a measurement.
{"formula": "Ce2Pt2Cd", "space_group": "P4/mbm", "property": "a calculation that gave no result", "of": {"calculation": "small strains"}, "method": {"name": "small strains, for the crystal as relaxed in r²SCAN", "program": "The DFT code for the ground state"}, "notes": ["The remaining notes are on the crystal's structure and ground state.", "r²SCAN leaves the 4f electron of trivalent Ce at the Fermi level, which can make an insulator a metal. A partly filled 4f shell has several states in r²SCAN, and a calculation can end in one that is up to 0.1 eV per atom above the lowest.", "r²SCAN can give a metal moments that are too large, or that the real one lacks, and can choose the wrong order."], "caution": "The crystal's structure or ground state is in some doubt; see the notes after the results.", "structure": {"cell": {"a": 7.837, "c": 3.839}, "sites": [["Ce", "4g", 0.1709, 0.6709, 0], ["Pt", "4h", 0.3678, 0.8678, 0.5], ["Cd", "2b", 0, 0, 0.5]], "relaxed_in": "r²SCAN", "starting_structure": "a calculated one from the Materials Project"}, "ground_state": {"method": "r²SCAN", "program": "dft", "energy_above_hull_meV_per_atom": 0, "magnetic_order": "antiferromagnetic", "kind_of_order_is_decided_in_this_method": false}, "notes_on_the_results": {"notes": ["A strained cell's electrons did not reach self-consistency.", "The remaining notes are on the crystal's structure and ground state.", "The magnetic order is undecided, since the lowest states are too close to rank with confidence.", "In its magnetic order, a distortion shifts atoms by up to 0.01 Å, which is averaged out in the structure that is given."]}, "run_times": {"this_calculation": ["r²SCAN relaxation in a fixed cell for the elastic constants, with its SCF unconverged, 4 runs (20 atoms, 7×7×7 k-mesh, spin-polarised): 13 to 21 min each on 16 vCPUs (AMD EPYC), summing to 70 min."]}}